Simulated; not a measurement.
{"formula": "Ba2Sr(BO3)2", "space_group": "C2/m", "property": "orbital make-up of the electronic states", "method": {"name": "r²SCAN, with Löwdin's projections of the states", "program": "our DFT code", "known_error": "In our tests on 61 crystals, our DFT code and VASP agreed within 0.05 eV on a centre and 1 point on a share nine times in ten, but another choice of orbitals often changes a share by 10 to 60% of itself, and typically moves a centre by 0.1 eV, or by 0.3 for an early metal's d and 0.7 for a metal's p."}, "notes": ["Our DFT code projects the states on free atoms' orbitals, made orthogonal by Löwdin's method, and our own script averages over energy, so counts and shares are approximate.", "A shell's centre is the mean energy of the middle 80% of its filled states, over all its element's atoms, and its marks are the means around their 10% and 90% points. Its count includes its share of the bonds, so a formally empty shell has one too.", "What a shell has below the lowest energy that is counted, as in the 2s bands of N, O and F, is left out, so its count can be short.", "Energies are from the valence-band top, and states are counted down to −12 eV, or −17 for Ba 5p. A shell may have gaps between its marks, so its centre is a mean and needn't be a level. Weight in a distant band can pull a mark far out, and the centre too.", "The shares of the highest filled and the lowest empty state are means over any states that are degenerate with them. Those within 0.3 eV can differ, since a flatter band nearby can outweigh that state.", "The rest of the states lies in shells that aren't named, such as most elements' outer s, or in no orbital, as between the atoms. Most metals' empty p shells aren't projected on, so their neighbours' counts and shares take in part of that weight.", "The empty d shells of Ba and Sr are projected on for the shares, and not for the counts.", "The d shells of Ba and Sr are wide enough to take in part of the neighbours' states, so their weight in the filled states can be too high.", "These states are calculated without spin–orbit coupling, which would split Ba 5p.", "The remaining notes are on the crystal's structure and ground state.", "The gap in r²SCAN is typically 20 to 30% too narrow, by our tests."], "structure": {"cell": {"a": 9.827, "b": 5.492, "c": 6.896, "beta": 119.61}, "sites": [["Ba", "4i", 0.2063, 0, 0.683], ["Sr", "2a", 0, 0, 0], ["B", "4i", 0.4485, 0, 0.2555], ["O", "4i", 0.2882, 0, 0.1666], ["O", "8j", 0.0303, 0.2825, 0.2946]], "relaxed_in": "r²SCAN", "starting_structure": "a calculated one, made by putting other elements into a structure from the Materials Project or the Crystallography Open Database and relaxing it with the learned potential PET-OMat"}, "values": {"filled_shells": {"Ba 5p": {"electrons_per_atom": 5.9, "centre_eV": -10.77, "lower_mark_eV": -11.2, "upper_mark_eV": -9.9}, "B 2p": {"electrons_per_atom": 1.1, "centre_eV": -3.78, "lower_mark_eV": -4.4, "upper_mark_eV": -2.9}, "O 2p": {"electrons_per_atom": 5.1, "centre_eV": -2.13, "lower_mark_eV": -4.7, "upper_mark_eV": -0.4}}, "shares_within_0.3_eV_of_the_valence_band_top_percent": {"O 2p": 93, "Ba 5d": 4, "Sr 4d": 1, "the rest": 2}, "shares_within_0.3_eV_of_the_conduction_band_bottom_percent": {"Ba 5d": 54, "Sr 4d": 17, "O 2p": 7, "B 2p": 2, "the rest": 20}, "shares_of_the_highest_filled_state_percent": {"O 2p": 98, "the rest": 2}, "shares_of_the_lowest_empty_state_percent": {"Ba 5d": 50, "Sr 4d": 18, "O 2p": 6, "B 2p": 1, "the rest": 25}}, "ground_state": {"method": "r²SCAN", "program": "our DFT code", "energy_above_hull_meV_per_atom": 0, "magnetic_order": "none"}, "notes_on_the_results": {"notes": ["The highest energy at which Ba 5p holds most of the states is −10.41 eV, and the next band begins 4.75 eV above that."]}, "run_times": {"this_property": ["Our DFT code, r²SCAN single point with density of states, 2 runs (11 atoms, 6×6×6 k-mesh, 12×12×12 k-mesh for the density of states): 25 to 26 s each on 16 vCPUs (AMD EPYC).", "Of these, the runs added for the analysis of the shells (methods run: r²SCAN) used 6.7 vCPU-minutes.", "Of these, the runs added for the analysis of the band edges (methods run: r²SCAN) used 6.9 vCPU-minutes.", "A calculation may also rest on runs that weren't added for it."]}}